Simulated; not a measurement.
{"formula": "CrNi2Ir", "space_group": "P4/mmm", "property": "Bader charges", "method": {"name": "r²SCAN, with Bader's analysis of the density", "program": "our DFT code", "known_error": "In our tests on over 100 crystals, our DFT code's and VASP's mean charges of an element differed by 0.01 e in the median, and by about 0.3 e at most, in perchlorates, where our DFT code's match a calculation with all the electrons."}, "notes": ["A Bader charge is not an oxidation state: in a salt it's usually smaller, and in an alloy it also counts how the atoms share the space.", "Our own script averages the atoms' charges, and gives any maximum of the density on a bond between two like atoms of a non-metal or metalloid to those atoms.", "Electrons between the atoms, as in an electride, count as an atom's unless the density has a maximum there.", "The values leave out spin–orbit coupling.", "The remaining notes are on the crystal's structure and ground state.", "r²SCAN puts the magnetic metals Cr, Fe and Co too low in energy beside many of their compounds, so one that has been made can seem unstable, most of all where that element is among its competing phases.", "r²SCAN can give a metal moments that are too large, or that the real one lacks, and can choose the wrong order."], "structure": {"cell": {"a": 3.624, "c": 3.647}, "sites": [["Cr", "1a", 0, 0, 0], ["Ni", "2e", 0, 0.5, 0.5], ["Ir", "1c", 0.5, 0.5, 0]], "relaxed_in": "r²SCAN", "starting_structure": "a calculated one from the Alexandria database"}, "values": {"mean_charges_e": {"Cr": 0.97, "Ni": -0.05, "Ir": -0.87}, "mean_basin_volumes_Å3": {"Cr": 9.3, "Ni": 10.8, "Ir": 17.1}}, "ground_state": {"method": "r²SCAN", "program": "our DFT code", "energy_above_hull_meV_per_atom": 51, "magnetic_order": "ferrimagnetic"}, "run_times": {"this_property": ["Our DFT code, r²SCAN single point with Bader charges (4 atoms, 4,212 k-points, spin-polarised): 2.8 min on 4 vCPUs (Intel Xeon)."]}}